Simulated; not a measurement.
{"formula": "Ba3YMo2O9", "space_group": "C2/m", "property": "band gap", "method": {"name": "HSE06, without phonons or spin–orbit coupling", "program": "dft", "known_error": "In our one test on a magnet of a 4d or 5d metal HSE06's gap was about 2 eV wider than the measured one, and in 44 magnetic insulators of 3d metals it missed by 0.7 eV on average."}, "notes": ["Whether the gap is direct is judged in the zone of the magnetic cell, which is twice as large as the crystal's primitive cell and folds its bands.", "An atomic sphere holds only a third to three quarters of a 4d or 5d ion's spin.", "The remaining notes are on the crystal's structure and ground state.", "A U works against bonds between atoms of Mo or W, and favours moments in their place. There are such bonds in this crystal, whose energy above the hull may therefore be much too high, unless the competing phases have them too.", "The gap in r²SCAN+U may be too narrow, but a U on Mo or W can also open a gap in a crystal that is really a metal.", "r²SCAN+U can choose the wrong magnetic order, or give one to a crystal that really has none.", "With a U, an order of the d orbitals can distort a crystal far more than it really does."], "caution": "Some of these results are doubtful; see the notes after them.", "structure": {"cell": {"a": 10.409, "b": 5.952, "c": 14.449, "beta": 90.11}, "sites": [["Ba", "4i", 0.0025, 0, 0.2527], ["Ba", "4i", 0.3323, 0, 0.5976], ["Ba", "4i", 0.3324, 0, 0.8993], ["Y", "2a", 0, 0, 0], ["Y", "2c", 0, 0, 0.5], ["Mo", "4i", 0.3335, 0, 0.3366], ["Mo", "4i", 0.3342, 0, 0.1614], ["O", "4i", 0.1711, 0, 0.4095], ["O", "4i", 0.175, 0, 0.0901], ["O", "4i", 0.4923, 0, 0.2425], ["O", "8j", 0.0861, 0.2633, 0.5904], ["O", "8j", 0.0901, 0.262, 0.9114], ["O", "8j", 0.2472, 0.2646, 0.7542]], "relaxed_in": "r²SCAN+U (U = 2.7 eV on Mo)", "starting_structure": "a guess, made by putting other elements into another crystal's structure, and relaxing or resizing it with learned potentials"}, "values": {"band_gap_eV": 1.24, "gap_type": "direct", "least_direct_gap_eV": 1.24, "sizes_of_the_largest_moments_within_atomic_spheres_μB": {"Mo": 0.63}}, "ground_state": {"method": "r²SCAN+U", "program": "dft", "energy_above_hull_meV_per_atom": 40, "band_gap_eV": 0.99, "magnetic_order": "antiferromagnetic"}, "notes_on_the_results": {"notes": ["HSE06 can hold up moments and open a false gap in a compound of a 4d or 5d metal that is really a metal, as many ruthenates and molybdates are.", "The remaining notes are on the crystal's structure and ground state.", "The crystal's structure is within 0.1 Å of space group P-3m1.", "The crystal's relaxation began in space group P6_3/mmc with 30 atoms in the primitive cell, and didn't keep that symmetry."]}, "run_times": {"this_property": ["HSE06 single point with band energies, 2 runs (60 atoms, 6 k-points, bands at 4 k-points, spin-polarised): 2.0 to 3.5 min each on 32 vCPUs (Intel Xeon).", "PBEsol+U single point, 2 runs (60 atoms, 6 k-points, spin-polarised): 36 s each on 4 vCPUs (Intel Xeon).", "PBEsol+U search for the lowest filling of the orbitals (60 atoms, 6 k-points, spin-polarised, light settings): 2.7 min on 16 vCPUs (AMD EPYC).", "Together these used 3.7 vCPU-hours."]}}